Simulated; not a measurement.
{"material": "A free film of monoclinic (P2₁/c) ZrO2 with (-101) faces, 7 layers of cations thick, at its crystal's own lattice, bare", "series": ["A free film of monoclinic (P2₁/c) ZrO2 with (-101) faces, at its crystal's own lattice, bare. What changes is the thickness.", "A free film of a compound in the phase monoclinic (P2₁/c) with (-101) faces, 7 layers of cations thick, at its crystal's own lattice, bare. What changes is the compound.", "A free film of ZrO2 with faces that come from the fluorite cube's {110}, 7 layers of cations thick, at its crystal's own lattice, bare. What changes is the phase and its face."], "method": "Plane-wave PAW DFT in VASP 6.6.1, with static nuclei and a 600 eV cutoff, on a neutral periodic film of Zr14O28 with 14 Å of vacuum and a dipole correction. It was cut from the crystal's r²SCAN+rVV10 structure (indexed on a cell of 5.130, 5.234 and 5.291 Å at 90.0°, 99.1° and 90.0°), with a face of 5.234 × 6.760 Å at 90.0°. Energies are on a 2×1 k-mesh that is shifted off Γ. Levels are on a 2×2 one with Γ, which can miss a band's edge, and so are HSE06's energies, as differences from r²SCAN+rVV10's. One-shot HSE06 is HSE06's energy and levels on r²SCAN+rVV10's orbitals, without self-consistency. There is no vibrational energy, substrate or electrode. The learned potential PET-MAD, with an electrostatic term of ours, relaxed 232 arrangements of a face on 1 cut between the layers of cations, with the inside held, and then 10 whole films. It also relaxed 6 starts made from the forms that like films take at another thickness or strain, in a smaller cell or in a like compound. With steps from PET-MAD, r²SCAN+rVV10 relaxed 1 structure. No larger cell was searched, and no other phase unless this film or a like one fell into it. Every atom was free, with no symmetry. The other functionals' values are single points on that structure and on its crystal's. By our own marks, a film keeps its phase if at most a twentieth of its middle layers' bonds break, as few are new, and as vectors they lie within 0.42 Å of the crystal's on average. A bond that moves by over 1.2 Å counts as broken.", "known_errors": ["r²SCAN+rVV10's bare surface energies, as means over Wulff shapes, against 17 measured on oxides, nearly all by calorimetry on powders: 28% off on average (our mark is 25%), and 7 are too large in size; the changes between them are 79% off (mark 50%), and 37 of 49 go the right way. This missed our marks. The measurements disagree too: monoclinic ZrO2 has 3.45 J/m² by its heat of solution (Radha et al., 2009), and 1.93 by that of adsorbing water (Drazin and Castro, 2015).", "r²SCAN+rVV10's shifts of the outer atoms, against 18 from diffraction on TiO2, Al2O3, MgO and ZnO: 64% off on average (our mark is 40%), and 12 are too large in size; 16 of 18 have the right sign. This missed our marks.", "The crystals' ionisation energies in HSE06, one-shot or self-consistent, against 9 from photoemission on oxides and GaN: 7% off on average (our mark is 10%), and 3 are too large in size; the changes between them are 71% off (mark 50%), and 24 of 27 go the right way. This missed our marks.", "A search with twice the effort, from another seed, found a lower form, by over 0.02 J/m², in 0 of 40 bare films that keep their phase. The largest gain was 0.00 J/m², or 0% of their mean surface energy.", "The records give the forms so found, but a film with no such start may have missed as much.", "In PBEsol, Quantum ESPRESSO's energies for each area differ from VASP's by 1.1% on average, in 82 of our bare films.", "On average over the 319 of our bare ZrO2 films that had both, one-shot HSE06 differs from self-consistent HSE06 by 0.2% in the energy for each area, +0.05 eV (+0.6%) in the ionisation energy and +0.12 eV (+2.4%) in the gap."], "thickness_at_the_crystal's_density_nm": 1.39, "r²SCAN+rVV10_phase": "Of the 64 bonds that its middle has as cut, it has broken 0, and it has made 0 new. As vectors they lie 0.21 Å from the crystal's. The coordination there is 6.9. So it keeps its phase.", "energies": {"about": "The film's energy over that of its crystal, for the area of its two faces, so it's their mean.", "surface_energy_J_per_m2": {"r²SCAN+rVV10": 1.639, "r²SCAN": 1.454, "PBEsol": 1.327, "LDA": 1.496, "one-shot HSE06": 1.355, "HSE06": 1.354, "spread_as_percent_of_the_main_value": 19}, "the_compound's_usual_phase": "monoclinic (P2₁/c)", "the_film's_energy_over_that_phase's_crystal_meV_per_cation": {"r²SCAN+rVV10": 517.0, "r²SCAN": 458.6, "PBEsol": 418.5, "LDA": 471.8, "one-shot HSE06": 427.5, "HSE06": 427.2}}, "r²SCAN+rVV10_stress": {"about": "The film's stress beyond its crystal's, as the mean of its two faces. It's positive where a face would shrink, and x is along the cell's first axis.", "surface_stress_N_per_m": {"xx": -3.65, "yy": 1.23, "xy": 0.12}}, "levels_eV": {"the_top's_vacuum_over_the_bottom's": {"r²SCAN+rVV10": 0.0, "r²SCAN": 0.0, "PBEsol": 0.0, "LDA": 0.0, "HSE06": 0.0}, "about_the_edges": "Against the vacuum beside each face. The film's own edges are its last filled and first empty levels, wherever in the film they lie. The crystal's edges are those of the bulk, placed by the mean potential at the middle layers' cations, so they leave out surface states and confinement.", "the_film's_own_edges": {"r²SCAN+rVV10": {"top": {"ionisation_energy": 6.74, "electron_affinity": 2.36}, "bottom": {"ionisation_energy": 6.74, "electron_affinity": 2.35}, "gap": 4.39}, "one-shot HSE06": {"top": {"ionisation_energy": 7.49, "electron_affinity": 1.9}, "bottom": {"ionisation_energy": 7.49, "electron_affinity": 1.9}, "gap": 5.59}, "HSE06": {"top": {"ionisation_energy": 7.42, "electron_affinity": 1.94}, "bottom": {"ionisation_energy": 7.42, "electron_affinity": 1.94}, "gap": 5.48}}, "the_crystal's_edges": {"r²SCAN+rVV10": {"top": {"ionisation_energy": 6.69, "electron_affinity": 2.54}, "bottom": {"ionisation_energy": 6.68, "electron_affinity": 2.54}, "gap": 4.14}, "one-shot HSE06": {"top": {"ionisation_energy": 7.42, "electron_affinity": 2.11}, "bottom": {"ionisation_energy": 7.42, "electron_affinity": 2.1}, "gap": 5.31}, "HSE06": {"top": {"ionisation_energy": 7.35, "electron_affinity": 2.12}, "bottom": {"ionisation_energy": 7.34, "electron_affinity": 2.12}, "gap": 5.22}}}, "r²SCAN+rVV10_structure": {"about": "Coordinations are Hoppe's effective ones, with their weighted bond lengths. An anion's charge is Bader's, with its hydrogens'. A face's anions are those down to 1.2 Å under its outer layer of cations.", "space_group_within_0.05_A": "P-1", "its_cut_leaves_two_like_faces": true, "the_crystal": {"coordination": 6.7, "bond_A": 2.143, "bader_charge_e": 2.67, "anions": ["4 O on 3 cations at 2.10 Å, -1.31 e", "4 O on 4 cations at 2.21 Å, -1.36 e"]}, "layers_of_cations_from_the_top": {"coordination": [4.8, 6.8, 7.0, 6.7, 7.0, 6.8, 4.8], "bond_A": [2.044, 2.14, 2.163, 2.141, 2.163, 2.14, 2.044], "bader_charge_e": [2.59, 2.66, 2.67, 2.68, 2.67, 2.66, 2.59]}, "spacings_between_them_A": [1.744, 1.84, 1.974, 1.974, 1.84, 1.743], "their_changes_from_the_crystal's_percent": [-12.0, -7.2, -0.4, -0.4, -7.2, -12.1], "each_face's_anions_and_any_foreign_ones_inside": {"top": ["1 O on 2 cations at 2.00 Å, -1.29 e", "3 O on 3 cations at 2.11 Å, -1.31 e"], "bottom": ["1 O on 2 cations at 2.00 Å, -1.29 e", "3 O on 3 cations at 2.11 Å, -1.31 e"]}, "cell_A": [[5.234, 0.0, 0.0], [0.0, 6.76, 0.0], [0.0, 0.0, 27.1]], "fractional_positions": {"O": "0.4808 0.1043 0.7424; 0.7399 0.6441 0.7192; 0.2642 0.5987 0.7087; 0.8926 0.3250 0.6805; 0.7680 0.9188 0.6503; 0.4000 0.2466 0.6469; 0.2429 0.8706 0.6415; 0.6186 0.5955 0.6146; 0.0952 0.4549 0.5961; 0.7406 0.1672 0.5748; 0.2551 0.1004 0.5619; 0.8627 0.8423 0.5395; 0.3665 0.6903 0.5342; 0.7489 0.4216 0.5056; 0.2405 0.3599 0.4943; 0.6229 0.0913 0.4657; 0.1269 0.9393 0.4603; 0.7344 0.6812 0.4380; 0.2489 0.6144 0.4251; 0.8946 0.3266 0.4038; 0.3714 0.1860 0.3852; 0.7469 0.9111 0.3584; 0.5898 0.5348 0.3531; 0.2217 0.8629 0.3496; 0.0975 0.4567 0.3195; 0.7260 0.1830 0.2912; 0.2501 0.1378 0.2807; 0.5102 0.6774 0.2576", "Zr": "0.5294 0.3647 0.7073; 0.4904 0.8561 0.7028; 0.9755 0.6270 0.6539; 0.0338 0.1464 0.6274; 0.5365 0.8814 0.5801; 0.4564 0.3951 0.5655; 0.9573 0.1392 0.5057; 0.0321 0.6424 0.4942; 0.5330 0.3864 0.4344; 0.4530 0.9002 0.4199; 0.9557 0.6354 0.3725; 0.0145 0.1548 0.3460; 0.4995 0.9258 0.2971; 0.4608 0.4170 0.2927"}}, "run_times": ["a crystal's r²SCAN+rVV10 relaxation in VASP, with steps from PET-MAD, 10 runs (12 to 24 atoms): 274 to 1,537 s each on 16 vCPUs (AMD EPYC, Intel Xeon).", "a search of the faces with the learned potential PET-MAD, 2 runs (42 atoms): 126 to 228 s each on 16 vCPUs (Intel Xeon).", "a film's r²SCAN+rVV10 relaxation in VASP, with steps from PET-MAD (42 atoms): 692 s on 16 vCPUs (Intel Xeon).", "relaxations with the learned potential PET-MAD (42 atoms): 40 s on 8 vCPUs (AMD EPYC).", "a film's single points in VASP, in r²SCAN+rVV10, r²SCAN, PBEsol and the LDA, with Bader's charges by critic2 (42 atoms): 580 s on 16 vCPUs (AMD EPYC).", "a film's one-shot HSE06 single point in VASP, after one in r²SCAN+rVV10 (42 atoms): 639 s on 16 vCPUs (AMD EPYC).", "a film's HSE06 single point in VASP, after one in r²SCAN+rVV10 (42 atoms): 4,657 s on 32 vCPUs (Intel Xeon).", "a crystal's single points in VASP, in r²SCAN+rVV10, r²SCAN, PBEsol and the LDA, with Bader's charges by critic2 (12 atoms): 153 s on 8 vCPUs (AMD EPYC).", "a crystal's one-shot HSE06 single point in VASP, after one in r²SCAN+rVV10, 2 runs (12 atoms): 177 to 197 s each on 8 vCPUs (AMD EPYC).", "a crystal's HSE06 single point in VASP, after one in r²SCAN+rVV10 (12 atoms): 1,122 s on 16 vCPUs (AMD EPYC).", "a crystal's single points in VASP, in r²SCAN+rVV10, r²SCAN, PBEsol and the LDA, with Bader's charges by critic2 (12 atoms): 179 s on 16 vCPUs (AMD EPYC).", "a crystal's HSE06 single point in VASP, after one in r²SCAN+rVV10 (12 atoms): 1,148 s on 32 vCPUs (AMD EPYC).", "a crystal's r²SCAN+rVV10 relaxation in VASP, with steps from PET-MAD, 2 runs (12 atoms): 330 to 446 s each on 8 vCPUs (Intel Xeon)."]}